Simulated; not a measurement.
{"material": "amorphous Y₀.₅Zr₀.₅O₁.₅N₀.₁₇ on GaN", "family": "amorphous insulators on GaN and silicon carbide", "design": {"channel": "GaN", "host": "Zr", "guest": "Y", "share": 0.5, "nitrogen": 0.1}, "what": "band alignment of amorphous Y₀.₅Zr₀.₅O₁.₅N₀.₁₇ on GaN(0001)", "method": "The line-up is the mean of 10 stacks in r²SCAN, and the insulator's edges are the median of 6 vibrating cells in dielectric-dependent PBE0. All were quenched with the learned potential PET-MAD. The channel's edges are HSE06's, with spin–orbit coupling. The code is our DFT code, but for the channel's lattice and spin–orbit shift and the permittivity, which are VASP's. The interfaces are abrupt, with no interlayer. A stack has a gap if r²SCAN gives it over 0.3 eV at its one k-point. The others are averaged in, and the barriers are unsound if they are the majority. The optical permittivity is from r²SCAN in VASP.", "check_against_measurements": {"summary": "Barriers for holes were compared with 18 photoemission values from three groups, mostly of simple oxides on GaN. A change of insulator within one group's values was 0.63 eV off, against 1.03 eV for predicting no change, but among the metal oxides alone it was hardly better than predicting no change. Barriers for electrons failed the same check (1.6 eV off, no better than no change), and oxynitrides, the interface's own dipole and the other properties are unchecked.", "properties": {"barrier for holes": {"bar": "missed, with an error in a change of 0.63 eV, where 0.5 was allowed and predicting no change gives 1.03", "least_change_taken_as_resolved": "0.65 eV"}}, "failed": {"barrier for electrons": "an error in a change of 1.63 eV, against a bar of 0.50 and 1.60 for predicting no change"}}, "known_limit": "Against 12 measured cases on GaN and SiC, ten of this method's conduction edges were within about 0.8 eV, as often high as low. MgO's was about 3 eV too low, and that of an oxide of Al and Ti 1.5 eV too high. So a change in the barrier for electrons between insulators was no better than predicting none.", "caveats": ["By our own rule, a cell is partly crystallised if its cations' strongest Bragg peak is over half a perfect crystal's. Glassy ones have 0.15 to 0.4 of it, and some lie between.", "The hybrid's gaps of these glasses can miss those of real films by about 2 eV either way. Silica's is 9.9 eV against a measured 8.9 (Afanas'ev and Stesmans, 2000), and MgO's barriers on GaN are 2.3 eV for holes and 0.1 for electrons, against a measured 1.2 and 2.8 (Supardan and colleagues, 2019)."], "against_photoemission": "This very pair wasn't compared. In the check's ZrO₂ on GaN, the insulator's conduction edge over the channel's valence edge is 0.32 eV below one group's measured value, and the barrier for holes is 0.75 eV above one group's measured value. Nitrogen moves the valence edge, and this design may miss by another amount.", "percent_of_stacks_with_a_gap": 100.0, "channel_gap_ev": 3.154, "values": {"electron_barrier_ev": 1.113, "hole_barrier_ev": 0.664, "insulator_gap_ev": 4.931, "density_g_cm3": 5.095, "optical_permittivity": 4.337}, "standard_errors_of_sampling": {"electron_barrier_ev": 0.117, "hole_barrier_ev": 0.082, "insulator_gap_ev": 0.138, "density_g_cm3": 0.044, "optical_permittivity": 0.035}, "partly_crystallised_but_counted_with_the_rest": {"stacks": "4 of 10", "cells_of_the_glass": "2 of 6"}, "definitions": "The barrier for holes is the channel's valence edge less the insulator's, and that for electrons is the insulator's conduction edge less the channel's. By our own rule, the glass's valence edge passes over one filled level for every 20 anions, which in oxides usually puts it 0.2 to 0.7 eV under the highest, and with nitrogen can put it further. Its conduction edge passes over up to as many empty levels that are spread over fewer than ten atoms.", "run_times": ["r²SCAN and HSE06 on the channel's crystal in our DFT code (4 atoms): 11 s on 16 vCPUs (Intel Xeon).", "melt, quench and vibrations of the glass with PET-MAD, 6 runs (96 atoms): 1,442 to 2,959 s each on 4 vCPUs (AMD EPYC).", "r²SCAN relaxation of the glass in our DFT code, 6 runs (96 atoms): 143 to 380 s each on 16 vCPUs (AMD EPYC, Intel Xeon).", "levels of the glass in our DFT code, once with HSE06 and twice with dielectric-dependent PBE0, 6 runs (96 atoms): 178 to 672 s each on 16 vCPUs (AMD EPYC, Intel Xeon).", "melt and quench of the insulator on the channel with PET-MAD, 10 runs (283 atoms): 654 to 1,534 s each on 16 vCPUs (AMD EPYC, Intel Xeon).", "r²SCAN relaxation of the stack in our DFT code, 10 runs (373 atoms): 397 to 1,052 s each on 16 vCPUs (AMD EPYC, Intel Xeon)."]}